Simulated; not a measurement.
{"material": "amorphous Ta₀.₉Sr₀.₁O₂.₃₅ on 4H-SiC", "family": "amorphous insulators on GaN and silicon carbide", "design": {"channel": "4H-SiC", "host": "Ta", "guest": "Sr", "share": 0.1, "nitrogen": 0}, "what": "one periodic stack of amorphous Ta₀.₉Sr₀.₁O₂.₃₅ and 4H-SiC(0001), with two interfaces", "formula": "Sr3Ta26C120H24O80Si120", "method": "Quenched from the melt with the learned potential PET-MAD, and partly relaxed in r²SCAN with the channel's inner planes held. The barriers use this stack's line-up, HSE06 edges for the channel, and dielectric-dependent PBE0 edges for the vibrating glass. The channel is two mirrored halves, whose backs are capped with hydrogen and face each other across a gap.", "check_against_measurements": {"summary": "Barriers for holes were compared with 18 photoemission values from three groups, mostly of simple oxides on GaN. A change of insulator within one group's values was 0.63 eV off, against 1.03 eV for predicting no change, but among the metal oxides alone it was hardly better than predicting no change. Barriers for electrons failed the same check (1.6 eV off, no better than no change), and oxynitrides, the interface's own dipole and the other properties are unchecked.", "properties": {"barrier for holes": {"bar": "missed, with an error in a change of 0.63 eV, where 0.5 was allowed and predicting no change gives 1.03", "least_change_taken_as_resolved": "0.65 eV"}}, "failed": {"barrier for electrons": "an error in a change of 1.63 eV, against a bar of 0.50 and 1.60 for predicting no change"}}, "known_limit": "Against 12 measured cases on GaN and SiC, ten of this method's conduction edges were within about 0.8 eV, as often high as low. MgO's was about 3 eV too low, and that of an oxide of Al and Ti 1.5 eV too high. So a change in the barrier for electrons between insulators was no better than predicting none.", "caveats": ["By our own rule, a cell is partly crystallised if its cations' strongest Bragg peak is over half a perfect crystal's. Glassy ones have 0.15 to 0.4 of it, and some lie between.", "The hybrid's gaps of these glasses can miss those of real films by about 2 eV either way. Silica's is 9.9 eV against a measured 8.9 (Afanas'ev and Stesmans, 2000), and MgO's barriers on GaN are 2.3 eV for holes and 0.1 for electrons, against a measured 1.2 and 2.8 (Supardan and colleagues, 2019)."], "quench_ps": 14.1, "partly_crystallised": false, "strongest_bragg_peak_of_the_cations": 0.248, "barriers_ev": {"electrons": 0.454, "holes": 2.143}, "r2scan_gap_at_one_k_point_ev": 2.268, "largest_force_left_ev_angstrom": 0.161, "structure_from_learned_potential": {"lattice_angstrom": [[9.228, 5.328, 0.0], [-9.228, 5.328, 0.0], [0.0, 0.0, 45.458]], "sites_fractional": [["Si", 0.9981, 0.5058, 0.602], ["Si", 0.1649, 0.8428, 0.6033], ["Si", 0.0019, 0.0056, 0.6036], ["Si", 0.1672, 0.3429, 0.6026], ["Si", 0.3314, 0.6734, 0.6021], ["Si", 0.3326, 0.1762, 0.6032], ["Si", 0.5002, 0.508, 0.601], ["Si", 0.6689, 0.841, 0.6027], ["Si", 0.4979, 0.004, 0.6019], ["Si", 0.6657, 0.339, 0.6018], ["Si", 0.8335, 0.6736, 0.6058], ["Si", 0.8321, 0.1764, 0.6037], ["C", 0.165, 0.6745, 0.5893], ["C", 0.3324, 0.008, 0.5892], ["C", 0.1662, 0.1742, 0.5894], ["C", 0.3323, 0.5074, 0.5882], ["C", 0.5001, 0.8376, 0.5889], ["C", 0.499, 0.3387, 0.5888], ["C", 0.6674, 0.6739, 0.5892], ["C", 0.8358, 0.0086, 0.5903], ["C", 0.6646, 0.1703, 0.5888], ["C", 0.8324, 0.5051, 0.589], ["C", 0.0002, 0.8399, 0.5892], ["C", 0.9999, 0.3392, 0.5888], ["Si", 0.1659, 0.6681, 0.5475], ["Si", 0.3328, 0.0016, 0.5476], ["Si", 0.1664, 0.1677, 0.5477], ["Si", 0.333, 0.5013, 0.5471], ["Si", 0.5001, 0.8335, 0.5474], ["Si", 0.4997, 0.3338, 0.5473], ["Si", 0.6674, 0.6682, 0.5478], ["Si", 0.8341, 0.0016, 0.5481], ["Si", 0.6665, 0.1672, 0.5474], ["Si", 0.8333, 0.5013, 0.5477], ["Si", 0.9998, 0.8341, 0.5479], ["Si", 0.9998, 0.3339, 0.5475], ["C", 0.1667, 0.5, 0.5337], ["C", 0.3333, 0.8333, 0.5337], ["C", 0.1667, 1.0, 0.5337], ["C", 0.3333, 0.3333, 0.5337], ["C", 0.5, 0.6667, 0.5337], ["C", 0.5, 0.1667, 0.5337], ["C", 0.6667, 0.5, 0.5337], ["C", 0.8333, 0.8333, 0.5337], ["C", 0.6667, 1.0, 0.5337], ["C", 0.8333, 0.3333, 0.5337], ["C", 0.0, 0.6667, 0.5337], ["C", 0.0, 0.1667, 0.5337], ["Si", 0.1667, 0.5, 0.4921], ["Si", 0.3333, 0.8333, 0.4921], ["Si", 0.1667, 1.0, 0.4921], ["Si", 0.3333, 0.3333, 0.4921], ["Si", 0.5, 0.6667, 0.4921], ["Si", 0.5, 0.1667, 0.4921], ["Si", 0.6667, 0.5, 0.4921], ["Si", 0.8333, 0.8333, 0.4921], ["Si", 0.6667, 1.0, 0.4921], ["Si", 0.8333, 0.3333, 0.4921], ["Si", 0.0, 0.6667, 0.4921], ["Si", 0.0, 0.1667, 0.4921], ["C", 0.1667, 0.6667, 0.4782], ["C", 0.3333, 0.0, 0.4782], ["C", 0.1667, 0.1667, 0.4782], ["C", 0.3333, 0.5, 0.4782], ["C", 0.5, 0.8333, 0.4782], ["C", 0.5, 0.3333, 0.4782], ["C", 0.6667, 0.6667, 0.4782], ["C", 0.8333, 0.0, 0.4782], ["C", 0.6667, 0.1667, 0.4782], ["C", 0.8333, 0.5, 0.4782], ["C", 0.0, 0.8333, 0.4782], ["C", 0.0, 0.3333, 0.4782], ["Si", 0.1667, 0.6667, 0.4367], ["Si", 0.3333, 0.0, 0.4367], ["Si", 0.1667, 0.1667, 0.4367], ["Si", 0.3333, 0.5, 0.4367], ["Si", 0.5, 0.8333, 0.4367], ["Si", 0.5, 0.3333, 0.4367], ["Si", 0.6667, 0.6667, 0.4367], ["Si", 0.8333, 0.0, 0.4367], ["Si", 0.6667, 0.1667, 0.4367], ["Si", 0.8333, 0.5, 0.4367], ["Si", 0.0, 0.8333, 0.4367], ["Si", 0.0, 0.3333, 0.4367], ["C", 1.0, 0.5, 0.423], ["C", 0.1667, 0.8333, 0.423], ["C", 0.0, 0.0, 0.423], ["C", 0.1667, 0.3333, 0.423], ["C", 0.3333, 0.6667, 0.423], ["C", 0.3333, 0.1667, 0.423], ["C", 0.5, 0.5, 0.423], ["C", 0.6667, 0.8333, 0.423], ["C", 0.5, 1.0, 0.423], ["C", 0.6667, 0.3333, 0.423], ["C", 0.8333, 0.6667, 0.423], ["C", 0.8333, 0.1667, 0.423], ["Si", 1.0, 0.5, 0.3813], ["Si", 0.1667, 0.8333, 0.3813], ["Si", 0.0, 0.0, 0.3813], ["Si", 0.1667, 0.3333, 0.3813], ["Si", 0.3333, 0.6667, 0.3813], ["Si", 0.3333, 0.1667, 0.3813], ["Si", 0.5, 0.5, 0.3813], ["Si", 0.6667, 0.8333, 0.3813], ["Si", 0.5, 1.0, 0.3813], ["Si", 0.6667, 0.3333, 0.3813], ["Si", 0.8333, 0.6667, 0.3813], ["Si", 0.8333, 0.1667, 0.3813], ["C", 0.1667, 0.6667, 0.3674], ["C", 0.3333, 0.0, 0.3674], ["C", 0.1667, 0.1667, 0.3674], ["C", 0.3333, 0.5, 0.3674], ["C", 0.5, 0.8333, 0.3674], ["C", 0.5, 0.3333, 0.3674], ["C", 0.6667, 0.6667, 0.3674], ["C", 0.8333, 0.0, 0.3674], ["C", 0.6667, 0.1667, 0.3674], ["C", 0.8333, 0.5, 0.3674], ["C", 0.0, 0.8333, 0.3674], ["C", 0.0, 0.3333, 0.3674], ["H", 0.1667, 0.6667, 0.3439], ["H", 0.3333, 0.0, 0.3439], ["H", 0.1667, 0.1667, 0.3439], ["H", 0.3333, 0.5, 0.3439], ["H", 0.5, 0.8333, 0.3439], ["H", 0.5, 0.3333, 0.3439], ["H", 0.6667, 0.6667, 0.3439], ["H", 0.8333, 0.0, 0.3439], ["H", 0.6667, 0.1667, 0.3439], ["H", 0.8333, 0.5, 0.3439], ["H", 0.0, 0.8333, 0.3439], ["H", 0.0, 0.3333, 0.3439], ["Si", 0.9991, 0.5011, 0.9991], ["Si", 0.1648, 0.8301, 0.9985], ["Si", 0.9986, 0.9998, 0.9977], ["Si", 0.1684, 0.3343, 0.9991], ["Si", 0.3302, 0.6654, 0.9999], ["Si", 0.3329, 0.1685, 0.0002], ["Si", 0.5004, 0.5028, 0.0011], ["Si", 0.6665, 0.8362, 0.9993], ["Si", 0.4992, 0.0001, 0.0005], ["Si", 0.6613, 0.3323, 1.0], ["Si", 0.8315, 0.6683, 0.9994], ["Si", 0.83, 0.1661, 0.9989], ["C", 0.165, 0.6657, 0.0139], ["C", 0.3309, 0.9992, 0.0128], ["C", 0.1655, 0.1669, 0.0131], ["C", 0.3327, 0.5008, 0.014], ["C", 0.4984, 0.832, 0.0135], ["C", 0.4981, 0.335, 0.0145], ["C", 0.6668, 0.67, 0.0136], ["C", 0.832, 0.001, 0.0131], ["C", 0.6657, 0.168, 0.0138], ["C", 0.8313, 0.4999, 0.0126], ["C", 0.9997, 0.8329, 0.0127], ["C", 0.9988, 0.333, 0.012], ["Si", 0.1663, 0.6666, 0.0552], ["Si", 0.3324, 0.9996, 0.0549], ["Si", 0.1663, 0.1666, 0.0549], ["Si", 0.3331, 0.5, 0.0554], ["Si", 0.4999, 0.8329, 0.0552], ["Si", 0.4995, 0.3335, 0.0557], ["Si", 0.667, 0.6679, 0.0553], ["Si", 0.8331, 0.0002, 0.0549], ["Si", 0.6668, 0.167, 0.0553], ["Si", 0.8332, 0.5002, 0.0549], ["Si", 0.0001, 0.8334, 0.0546], ["Si", 0.9997, 0.3331, 0.0546], ["C", 0.1667, 0.5, 0.0691], ["C", 0.3333, 0.8333, 0.0691], ["C", 0.1667, 1.0, 0.0691], ["C", 0.3333, 0.3333, 0.0691], ["C", 0.5, 0.6667, 0.0691], ["C", 0.5, 0.1667, 0.0691], ["C", 0.6667, 0.5, 0.0691], ["C", 0.8333, 0.8333, 0.0691], ["C", 0.6667, 1.0, 0.0691], ["C", 0.8333, 0.3333, 0.0691], ["C", 0.0, 0.6667, 0.0691], ["C", 0.0, 0.1667, 0.0691], ["Si", 0.1667, 0.5, 0.1108], ["Si", 0.3333, 0.8333, 0.1108], ["Si", 0.1667, 1.0, 0.1108], ["Si", 0.3333, 0.3333, 0.1108], ["Si", 0.5, 0.6667, 0.1108], ["Si", 0.5, 0.1667, 0.1108], ["Si", 0.6667, 0.5, 0.1108], ["Si", 0.8333, 0.8333, 0.1108], ["Si", 0.6667, 1.0, 0.1108], ["Si", 0.8333, 0.3333, 0.1108], ["Si", 0.0, 0.6667, 0.1108], ["Si", 0.0, 0.1667, 0.1108], ["C", 0.1667, 0.6667, 0.1247], ["C", 0.3333, 0.0, 0.1247], ["C", 0.1667, 0.1667, 0.1247], ["C", 0.3333, 0.5, 0.1247], ["C", 0.5, 0.8333, 0.1247], ["C", 0.5, 0.3333, 0.1247], ["C", 0.6667, 0.6667, 0.1247], ["C", 0.8333, 0.0, 0.1247], ["C", 0.6667, 0.1667, 0.1247], ["C", 0.8333, 0.5, 0.1247], ["C", 0.0, 0.8333, 0.1247], ["C", 0.0, 0.3333, 0.1247], ["Si", 0.1667, 0.6667, 0.1662], ["Si", 0.3333, 0.0, 0.1662], ["Si", 0.1667, 0.1667, 0.1662], ["Si", 0.3333, 0.5, 0.1662], ["Si", 0.5, 0.8333, 0.1662], ["Si", 0.5, 0.3333, 0.1662], ["Si", 0.6667, 0.6667, 0.1662], ["Si", 0.8333, 0.0, 0.1662], ["Si", 0.6667, 0.1667, 0.1662], ["Si", 0.8333, 0.5, 0.1662], ["Si", 0.0, 0.8333, 0.1662], ["Si", 0.0, 0.3333, 0.1662], ["C", 1.0, 0.5, 0.1799], ["C", 0.1667, 0.8333, 0.1799], ["C", 0.0, 0.0, 0.1799], ["C", 0.1667, 0.3333, 0.1799], ["C", 0.3333, 0.6667, 0.1799], ["C", 0.3333, 0.1667, 0.1799], ["C", 0.5, 0.5, 0.1799], ["C", 0.6667, 0.8333, 0.1799], ["C", 0.5, 1.0, 0.1799], ["C", 0.6667, 0.3333, 0.1799], ["C", 0.8333, 0.6667, 0.1799], ["C", 0.8333, 0.1667, 0.1799], ["Si", 1.0, 0.5, 0.2216], ["Si", 0.1667, 0.8333, 0.2216], ["Si", 0.0, 0.0, 0.2216], ["Si", 0.1667, 0.3333, 0.2216], ["Si", 0.3333, 0.6667, 0.2216], ["Si", 0.3333, 0.1667, 0.2216], ["Si", 0.5, 0.5, 0.2216], ["Si", 0.6667, 0.8333, 0.2216], ["Si", 0.5, 1.0, 0.2216], ["Si", 0.6667, 0.3333, 0.2216], ["Si", 0.8333, 0.6667, 0.2216], ["Si", 0.8333, 0.1667, 0.2216], ["C", 0.1667, 0.6667, 0.2354], ["C", 0.3333, 0.0, 0.2354], ["C", 0.1667, 0.1667, 0.2354], ["C", 0.3333, 0.5, 0.2354], ["C", 0.5, 0.8333, 0.2354], ["C", 0.5, 0.3333, 0.2354], ["C", 0.6667, 0.6667, 0.2354], ["C", 0.8333, 0.0, 0.2354], ["C", 0.6667, 0.1667, 0.2354], ["C", 0.8333, 0.5, 0.2354], ["C", 0.0, 0.8333, 0.2354], ["C", 0.0, 0.3333, 0.2354], ["H", 0.1667, 0.6667, 0.259], ["H", 0.3333, 0.0, 0.259], ["H", 0.1667, 0.1667, 0.259], ["H", 0.3333, 0.5, 0.259], ["H", 0.5, 0.8333, 0.259], ["H", 0.5, 0.3333, 0.259], ["H", 0.6667, 0.6667, 0.259], ["H", 0.8333, 0.0, 0.259], ["H", 0.6667, 0.1667, 0.259], ["H", 0.8333, 0.5, 0.259], ["H", 0.0, 0.8333, 0.259], ["H", 0.0, 0.3333, 0.259], ["O", 0.5937, 0.1666, 0.9172], ["O", 0.3351, 0.874, 0.8577], ["Ta", 0.3668, 0.3719, 0.6672], ["O", 0.8652, 0.9909, 0.8432], ["O", 0.2238, 0.2007, 0.6897], ["O", 0.6098, 0.4558, 0.7435], ["O", 0.6368, 0.3255, 0.9644], ["O", 0.4901, 0.6323, 0.7551], ["O", 0.2652, 0.1189, 0.8207], ["O", 0.3557, 0.3471, 0.9193], ["O", 0.7651, 0.0026, 0.9038], ["Ta", 0.096, 0.0864, 0.8408], ["O", 0.8076, 0.033, 0.6995], ["O", 0.3477, 0.1141, 0.9073], ["Ta", 0.4189, 0.9925, 0.894], ["O", 0.2364, 0.0596, 0.759], ["O", 0.8378, 0.6824, 0.6399], ["O", 0.0866, 0.9743, 0.8716], ["O", 0.4822, 0.4961, 0.6364], ["Ta", 0.0791, 0.383, 0.8357], ["O", 0.9962, 0.9996, 0.9629], ["O", 0.2663, 0.4793, 0.8056], ["Ta", 0.7002, 0.5538, 0.7081], ["O", 0.21, 0.5393, 0.9149], ["O", 0.8219, 0.5043, 0.6884], ["O", 0.3215, 0.1883, 0.64], ["Ta", 0.1581, 0.5108, 0.6676], ["O", 0.5671, 0.8491, 0.8532], ["O", 0.883, 0.4033, 0.743], ["Ta", 0.6826, 0.6432, 0.9319], ["O", 0.7964, 0.1162, 0.7592], ["Ta", 0.8641, 0.2247, 0.7253], ["Ta", 0.5166, 0.976, 0.8313], ["Ta", 0.6747, 0.8703, 0.68], ["O", 0.2205, 0.8228, 0.9043], ["O", 0.0077, 0.5135, 0.9627], ["O", 0.1646, 0.8084, 0.9625], ["Ta", 0.7462, 0.5658, 0.8293], ["O", 0.4898, 0.8887, 0.9135], ["Ta", 0.1785, 0.9245, 0.7951], ["O", 0.9639, 0.0217, 0.7567], ["Ta", 0.2961, 0.4951, 0.7664], ["O", 0.6979, 0.6882, 0.8512], ["O", 0.5114, 0.9963, 0.965], ["Ta", 0.8543, 0.0309, 0.7922], ["O", 0.6853, 0.0392, 0.8088], ["O", 0.8099, 0.1525, 0.9624], ["O", 0.9879, 0.375, 0.6868], ["Sr", 0.463, 0.2695, 0.7871], ["O", 0.0008, 0.496, 0.6384], ["O", 0.8055, 0.7092, 0.7353], ["O", 0.3469, 0.1789, 0.964], ["O", 0.049, 0.9565, 0.7038], ["Ta", 0.3361, 0.4984, 0.9362], ["Ta", 0.8049, 0.3399, 0.6655], ["O", 0.3078, 0.4929, 0.6865], ["O", 0.5585, 0.1116, 0.8607], ["Ta", 0.137, 0.6541, 0.9351], ["O", 0.5222, 0.4018, 0.6888], ["O", 0.0119, 0.9523, 0.8052], ["O", 0.8257, 0.2007, 0.639], ["O", 0.1892, 0.3506, 0.9632], ["O", 0.5139, 0.6438, 0.9176], ["O", 0.0485, 0.2507, 0.7262], ["Ta", 0.1266, 0.118, 0.735], ["O", 0.7964, 0.777, 0.9039], ["O", 0.6538, 0.6943, 0.6903], ["O", 0.6761, 0.8628, 0.6388], ["Ta", 0.1544, 0.0159, 0.6694], ["O", 0.1672, 0.5526, 0.7535], ["O", 0.3141, 0.995, 0.686], ["O", 0.3918, 0.9801, 0.8009], ["O", 0.0155, 0.205, 0.8076], ["Sr", 0.779, 0.3678, 0.8844], ["O", 0.9084, 0.2997, 0.8533], ["O", 0.6463, 0.3778, 0.8379], ["O", 0.5762, 0.5243, 0.8011], ["Ta", 0.1155, 0.7183, 0.8664], ["O", 0.1814, 0.8673, 0.6399], ["Ta", 0.7335, 0.8633, 0.8706], ["O", 0.8328, 0.5912, 0.7886], ["O", 0.6668, 0.8462, 0.9616], ["O", 0.6393, 0.4619, 0.9155], ["O", 0.8122, 0.6661, 0.9634], ["O", 0.0225, 0.0112, 0.6398], ["Ta", 0.3451, 0.8603, 0.667], ["O", 0.1048, 0.7633, 0.7681], ["O", 0.1918, 0.6843, 0.6848], ["O", 0.5057, 0.5147, 0.9646], ["Ta", 0.4918, 0.2708, 0.9337], ["O", 0.1814, 0.3665, 0.6388], ["O", 0.4978, 0.8565, 0.6886], ["Ta", 0.6598, 0.9999, 0.9391], ["O", 0.4799, 0.9843, 0.6375], ["O", 0.154, 0.2743, 0.8573], ["Sr", 0.1145, 0.1043, 0.9206], ["O", 0.2761, 0.3174, 0.7539], ["O", 0.9976, 0.5991, 0.9049], ["Ta", 0.6696, 0.6446, 0.7684], ["O", 0.3144, 0.6773, 0.6383], ["O", 0.713, 0.2132, 0.6962], ["O", 0.91, 0.6115, 0.8536], ["O", 0.1247, 0.7973, 0.827], ["O", 0.0051, 0.4672, 0.8035], ["O", 0.318, 0.653, 0.9634], ["Ta", 0.9911, 0.5546, 0.7709], ["O", 0.7358, 0.8227, 0.7877], ["O", 0.6684, 0.3359, 0.6378], ["O", 0.154, 0.5746, 0.8557]]}, "structure_after_r2scan": {"lattice_angstrom": [[9.228, 5.328, 0.0], [-9.228, 5.328, 0.0], [0.0, 0.0, 45.458]], "sites_fractional": [["Si", 0.9981, 0.5003, 0.6024], ["Si", 0.1653, 0.8368, 0.603], ["Si", 0.0022, 0.0007, 0.6033], ["Si", 0.1677, 0.3375, 0.6025], ["Si", 0.3317, 0.668, 0.602], ["Si", 0.3329, 0.1707, 0.6028], ["Si", 0.5003, 0.5031, 0.6015], ["Si", 0.668, 0.8353, 0.6024], ["Si", 0.4983, 0.9992, 0.6021], ["Si", 0.6665, 0.3345, 0.6022], ["Si", 0.8333, 0.6692, 0.6062], ["Si", 0.8326, 0.1703, 0.6032], ["C", 0.165, 0.6691, 0.5895], ["C", 0.3329, 0.0032, 0.5894], ["C", 0.1666, 0.1698, 0.5894], ["C", 0.333, 0.5029, 0.5885], ["C", 0.4998, 0.8334, 0.5889], ["C", 0.4999, 0.3348, 0.5891], ["C", 0.6671, 0.6689, 0.5894], ["C", 0.8355, 0.0034, 0.5903], ["C", 0.6647, 0.1661, 0.5889], ["C", 0.833, 0.5015, 0.5895], ["C", 0.0001, 0.8349, 0.5894], ["C", 0.0004, 0.3348, 0.589], ["Si", 0.1657, 0.6671, 0.5475], ["Si", 0.333, 0.0008, 0.5476], ["Si", 0.1664, 0.167, 0.5476], ["Si", 0.3332, 0.5007, 0.5472], ["Si", 0.4999, 0.8328, 0.5474], ["Si", 0.5, 0.3332, 0.5474], ["Si", 0.667, 0.6671, 0.5479], ["Si", 0.8341, 0.0007, 0.5479], ["Si", 0.6663, 0.1664, 0.5475], ["Si", 0.8334, 0.5007, 0.5479], ["Si", 0.9998, 0.8332, 0.5479], ["Si", 0.9999, 0.3333, 0.5475], ["C", 0.1667, 0.5, 0.5337], ["C", 0.3333, 0.8333, 0.5337], ["C", 0.1667, 1.0, 0.5337], ["C", 0.3333, 0.3333, 0.5337], ["C", 0.5, 0.6667, 0.5337], ["C", 0.5, 0.1667, 0.5337], ["C", 0.6667, 0.5, 0.5337], ["C", 0.8333, 0.8333, 0.5337], ["C", 0.6667, 1.0, 0.5337], ["C", 0.8333, 0.3333, 0.5337], ["C", 0.0, 0.6667, 0.5337], ["C", 0.0, 0.1667, 0.5337], ["Si", 0.1667, 0.5, 0.4921], ["Si", 0.3333, 0.8333, 0.4921], ["Si", 0.1667, 1.0, 0.4921], ["Si", 0.3333, 0.3333, 0.4921], ["Si", 0.5, 0.6667, 0.4921], ["Si", 0.5, 0.1667, 0.4921], ["Si", 0.6667, 0.5, 0.4921], ["Si", 0.8333, 0.8333, 0.4921], ["Si", 0.6667, 1.0, 0.4921], ["Si", 0.8333, 0.3333, 0.4921], ["Si", 0.0, 0.6667, 0.4921], ["Si", 0.0, 0.1667, 0.4921], ["C", 0.1667, 0.6667, 0.4782], ["C", 0.3333, 0.0, 0.4782], ["C", 0.1667, 0.1667, 0.4782], ["C", 0.3333, 0.5, 0.4782], ["C", 0.5, 0.8333, 0.4782], ["C", 0.5, 0.3333, 0.4782], ["C", 0.6667, 0.6667, 0.4782], ["C", 0.8333, 0.0, 0.4782], ["C", 0.6667, 0.1667, 0.4782], ["C", 0.8333, 0.5, 0.4782], ["C", 0.0, 0.8333, 0.4782], ["C", 0.0, 0.3333, 0.4782], ["Si", 0.1667, 0.6667, 0.4367], ["Si", 0.3333, 0.0, 0.4367], ["Si", 0.1667, 0.1667, 0.4367], ["Si", 0.3333, 0.5, 0.4367], ["Si", 0.5, 0.8333, 0.4367], ["Si", 0.5, 0.3333, 0.4367], ["Si", 0.6667, 0.6667, 0.4367], ["Si", 0.8333, 0.0, 0.4367], ["Si", 0.6667, 0.1667, 0.4367], ["Si", 0.8333, 0.5, 0.4367], ["Si", 0.0, 0.8333, 0.4367], ["Si", 0.0, 0.3333, 0.4367], ["C", 1.0, 0.5, 0.423], ["C", 0.1667, 0.8333, 0.423], ["C", 0.0, 0.0, 0.423], ["C", 0.1667, 0.3333, 0.423], ["C", 0.3333, 0.6667, 0.423], ["C", 0.3333, 0.1667, 0.423], ["C", 0.5, 0.5, 0.423], ["C", 0.6667, 0.8333, 0.423], ["C", 0.5, 1.0, 0.423], ["C", 0.6667, 0.3333, 0.423], ["C", 0.8333, 0.6667, 0.423], ["C", 0.8333, 0.1667, 0.423], ["Si", 1.0, 0.5, 0.3813], ["Si", 0.1667, 0.8333, 0.3813], ["Si", 0.0, 0.0, 0.3813], ["Si", 0.1667, 0.3333, 0.3813], ["Si", 0.3333, 0.6667, 0.3813], ["Si", 0.3333, 0.1667, 0.3813], ["Si", 0.5, 0.5, 0.3813], ["Si", 0.6667, 0.8333, 0.3813], ["Si", 0.5, 1.0, 0.3813], ["Si", 0.6667, 0.3333, 0.3813], ["Si", 0.8333, 0.6667, 0.3813], ["Si", 0.8333, 0.1667, 0.3813], ["C", 0.1667, 0.6667, 0.3674], ["C", 0.3333, 0.0, 0.3674], ["C", 0.1667, 0.1667, 0.3674], ["C", 0.3333, 0.5, 0.3674], ["C", 0.5, 0.8333, 0.3674], ["C", 0.5, 0.3333, 0.3674], ["C", 0.6667, 0.6667, 0.3674], ["C", 0.8333, 0.0, 0.3674], ["C", 0.6667, 0.1667, 0.3674], ["C", 0.8333, 0.5, 0.3674], ["C", 0.0, 0.8333, 0.3674], ["C", 0.0, 0.3333, 0.3674], ["H", 0.1667, 0.6667, 0.3439], ["H", 0.3333, 0.0, 0.3439], ["H", 0.1667, 0.1667, 0.3439], ["H", 0.3333, 0.5, 0.3439], ["H", 0.5, 0.8333, 0.3439], ["H", 0.5, 0.3333, 0.3439], ["H", 0.6667, 0.6667, 0.3439], ["H", 0.8333, 0.0, 0.3439], ["H", 0.6667, 0.1667, 0.3439], ["H", 0.8333, 0.5, 0.3439], ["H", 0.0, 0.8333, 0.3439], ["H", 0.0, 0.3333, 0.3439], ["Si", 0.0002, 0.4981, 0.9997], ["Si", 0.165, 0.8268, 0.9985], ["Si", 0.9994, 0.9988, 0.9982], ["Si", 0.1716, 0.3322, 0.9998], ["Si", 0.332, 0.6629, 0.0001], ["Si", 0.3337, 0.1643, 0.0004], ["Si", 0.5025, 0.5013, 0.0019], ["Si", 0.6673, 0.8342, 0.0005], ["Si", 0.4997, 0.9966, 0.001], ["Si", 0.6616, 0.3281, 0.0002], ["Si", 0.8327, 0.6655, 0.0003], ["Si", 0.8306, 0.1629, 0.9993], ["C", 0.1662, 0.6637, 0.0138], ["C", 0.3311, 0.9956, 0.0131], ["C", 0.1672, 0.1646, 0.0134], ["C", 0.335, 0.4997, 0.0144], ["C", 0.4985, 0.8294, 0.014], ["C", 0.4988, 0.3324, 0.0144], ["C", 0.6684, 0.6682, 0.0142], ["C", 0.8334, 0.9994, 0.0137], ["C", 0.6663, 0.1652, 0.0141], ["C", 0.8319, 0.4967, 0.0128], ["C", 0.0008, 0.8311, 0.0128], ["C", 0.0004, 0.3304, 0.012], ["Si", 0.1666, 0.6664, 0.0552], ["Si", 0.3323, 0.9987, 0.055], ["Si", 0.1667, 0.1662, 0.055], ["Si", 0.3336, 0.5, 0.0556], ["Si", 0.4996, 0.8323, 0.0554], ["Si", 0.4994, 0.333, 0.0556], ["Si", 0.6672, 0.6675, 0.0556], ["Si", 0.8333, 1.0, 0.055], ["Si", 0.6668, 0.1664, 0.0554], ["Si", 0.8332, 0.4993, 0.055], ["Si", 0.0005, 0.8331, 0.0547], ["Si", 0.9999, 0.3324, 0.0547], ["C", 0.1667, 0.5, 0.0691], ["C", 0.3333, 0.8333, 0.0691], ["C", 0.1667, 1.0, 0.0691], ["C", 0.3333, 0.3333, 0.0691], ["C", 0.5, 0.6667, 0.0691], ["C", 0.5, 0.1667, 0.0691], ["C", 0.6667, 0.5, 0.0691], ["C", 0.8333, 0.8333, 0.0691], ["C", 0.6667, 1.0, 0.0691], ["C", 0.8333, 0.3333, 0.0691], ["C", 0.0, 0.6667, 0.0691], ["C", 0.0, 0.1667, 0.0691], ["Si", 0.1667, 0.5, 0.1108], ["Si", 0.3333, 0.8333, 0.1108], ["Si", 0.1667, 1.0, 0.1108], ["Si", 0.3333, 0.3333, 0.1108], ["Si", 0.5, 0.6667, 0.1108], ["Si", 0.5, 0.1667, 0.1108], ["Si", 0.6667, 0.5, 0.1108], ["Si", 0.8333, 0.8333, 0.1108], ["Si", 0.6667, 1.0, 0.1108], ["Si", 0.8333, 0.3333, 0.1108], ["Si", 0.0, 0.6667, 0.1108], ["Si", 0.0, 0.1667, 0.1108], ["C", 0.1667, 0.6667, 0.1247], ["C", 0.3333, 0.0, 0.1247], ["C", 0.1667, 0.1667, 0.1247], ["C", 0.3333, 0.5, 0.1247], ["C", 0.5, 0.8333, 0.1247], ["C", 0.5, 0.3333, 0.1247], ["C", 0.6667, 0.6667, 0.1247], ["C", 0.8333, 0.0, 0.1247], ["C", 0.6667, 0.1667, 0.1247], ["C", 0.8333, 0.5, 0.1247], ["C", 0.0, 0.8333, 0.1247], ["C", 0.0, 0.3333, 0.1247], ["Si", 0.1667, 0.6667, 0.1662], ["Si", 0.3333, 0.0, 0.1662], ["Si", 0.1667, 0.1667, 0.1662], ["Si", 0.3333, 0.5, 0.1662], ["Si", 0.5, 0.8333, 0.1662], ["Si", 0.5, 0.3333, 0.1662], ["Si", 0.6667, 0.6667, 0.1662], ["Si", 0.8333, 0.0, 0.1662], ["Si", 0.6667, 0.1667, 0.1662], ["Si", 0.8333, 0.5, 0.1662], ["Si", 0.0, 0.8333, 0.1662], ["Si", 0.0, 0.3333, 0.1662], ["C", 1.0, 0.5, 0.1799], ["C", 0.1667, 0.8333, 0.1799], ["C", 0.0, 0.0, 0.1799], ["C", 0.1667, 0.3333, 0.1799], ["C", 0.3333, 0.6667, 0.1799], ["C", 0.3333, 0.1667, 0.1799], ["C", 0.5, 0.5, 0.1799], ["C", 0.6667, 0.8333, 0.1799], ["C", 0.5, 1.0, 0.1799], ["C", 0.6667, 0.3333, 0.1799], ["C", 0.8333, 0.6667, 0.1799], ["C", 0.8333, 0.1667, 0.1799], ["Si", 1.0, 0.5, 0.2216], ["Si", 0.1667, 0.8333, 0.2216], ["Si", 0.0, 0.0, 0.2216], ["Si", 0.1667, 0.3333, 0.2216], ["Si", 0.3333, 0.6667, 0.2216], ["Si", 0.3333, 0.1667, 0.2216], ["Si", 0.5, 0.5, 0.2216], ["Si", 0.6667, 0.8333, 0.2216], ["Si", 0.5, 1.0, 0.2216], ["Si", 0.6667, 0.3333, 0.2216], ["Si", 0.8333, 0.6667, 0.2216], ["Si", 0.8333, 0.1667, 0.2216], ["C", 0.1667, 0.6667, 0.2354], ["C", 0.3333, 0.0, 0.2354], ["C", 0.1667, 0.1667, 0.2354], ["C", 0.3333, 0.5, 0.2354], ["C", 0.5, 0.8333, 0.2354], ["C", 0.5, 0.3333, 0.2354], ["C", 0.6667, 0.6667, 0.2354], ["C", 0.8333, 0.0, 0.2354], ["C", 0.6667, 0.1667, 0.2354], ["C", 0.8333, 0.5, 0.2354], ["C", 0.0, 0.8333, 0.2354], ["C", 0.0, 0.3333, 0.2354], ["H", 0.1667, 0.6667, 0.259], ["H", 0.3333, 0.0, 0.259], ["H", 0.1667, 0.1667, 0.259], ["H", 0.3333, 0.5, 0.259], ["H", 0.5, 0.8333, 0.259], ["H", 0.5, 0.3333, 0.259], ["H", 0.6667, 0.6667, 0.259], ["H", 0.8333, 0.0, 0.259], ["H", 0.6667, 0.1667, 0.259], ["H", 0.8333, 0.5, 0.259], ["H", 0.0, 0.8333, 0.259], ["H", 0.0, 0.3333, 0.259], ["O", 0.5997, 0.1447, 0.9172], ["O", 0.3402, 0.84, 0.858], ["Ta", 0.3666, 0.3565, 0.6671], ["O", 0.8798, 0.9435, 0.8515], ["O", 0.2285, 0.181, 0.6902], ["O", 0.6157, 0.429, 0.7435], ["O", 0.6361, 0.3149, 0.9647], ["O", 0.4965, 0.5956, 0.7593], ["O", 0.2698, 0.0795, 0.8178], ["O", 0.3707, 0.3345, 0.9199], ["O", 0.7474, 0.9661, 0.905], ["Ta", 0.1013, 0.0366, 0.8396], ["O", 0.8145, 0.0168, 0.6981], ["O", 0.3503, 0.0884, 0.9077], ["Ta", 0.4232, 0.9691, 0.8932], ["O", 0.2351, 0.0179, 0.7567], ["O", 0.8357, 0.6762, 0.6405], ["O", 0.111, 0.9119, 0.8667], ["O", 0.4823, 0.4874, 0.6373], ["Ta", 0.0816, 0.3416, 0.8373], ["O", 0.9978, 0.9997, 0.9636], ["O", 0.2655, 0.427, 0.806], ["Ta", 0.7041, 0.5365, 0.7084], ["O", 0.2204, 0.5264, 0.9153], ["O", 0.8267, 0.49, 0.6888], ["O", 0.323, 0.1777, 0.6399], ["Ta", 0.1608, 0.4992, 0.6676], ["O", 0.5694, 0.8122, 0.8519], ["O", 0.8864, 0.3731, 0.7445], ["Ta", 0.6871, 0.6165, 0.932], ["O", 0.7902, 0.0848, 0.7563], ["Ta", 0.8709, 0.2038, 0.7232], ["Ta", 0.5197, 0.9388, 0.8311], ["Ta", 0.6776, 0.8534, 0.6795], ["O", 0.2206, 0.8026, 0.9043], ["O", 0.0114, 0.5074, 0.9633], ["O", 0.1614, 0.8037, 0.9619], ["Ta", 0.74, 0.529, 0.833], ["O", 0.4804, 0.8655, 0.9159], ["Ta", 0.183, 0.8783, 0.7932], ["O", 0.9695, 0.9915, 0.7562], ["Ta", 0.2996, 0.456, 0.7672], ["O", 0.6866, 0.64, 0.8567], ["O", 0.5089, 0.9898, 0.9655], ["Ta", 0.8472, 0.0003, 0.788], ["O", 0.6914, 0.0093, 0.8087], ["O", 0.8081, 0.1466, 0.9629], ["O", 0.9921, 0.3595, 0.6874], ["Sr", 0.4611, 0.2252, 0.7826], ["O", 0.0006, 0.486, 0.6392], ["O", 0.8127, 0.6822, 0.7374], ["O", 0.3491, 0.1639, 0.9642], ["O", 0.0492, 0.9325, 0.702], ["Ta", 0.3442, 0.481, 0.9361], ["Ta", 0.8081, 0.3265, 0.6647], ["O", 0.3041, 0.4733, 0.6875], ["O", 0.5656, 0.0765, 0.8602], ["Ta", 0.1484, 0.6404, 0.9358], ["O", 0.5216, 0.3893, 0.6894], ["O", 0.0187, 0.8953, 0.806], ["O", 0.8281, 0.189, 0.6389], ["O", 0.2035, 0.3517, 0.9643], ["O", 0.5287, 0.6312, 0.9167], ["O", 0.0517, 0.2232, 0.7271], ["Ta", 0.1323, 0.0872, 0.7338], ["O", 0.8187, 0.7603, 0.9069], ["O", 0.6597, 0.6828, 0.693], ["O", 0.6722, 0.8484, 0.6386], ["Ta", 0.1554, 0.9994, 0.6677], ["O", 0.1717, 0.5178, 0.7568], ["O", 0.3159, 0.9799, 0.6861], ["O", 0.3978, 0.9409, 0.7997], ["O", 0.0032, 0.1452, 0.8091], ["Sr", 0.7999, 0.3431, 0.8873], ["O", 0.9149, 0.2547, 0.8563], ["O", 0.6535, 0.3493, 0.8461], ["O", 0.5819, 0.4796, 0.8028], ["Ta", 0.1221, 0.6903, 0.8649], ["O", 0.1814, 0.8541, 0.64], ["Ta", 0.727, 0.8243, 0.874], ["O", 0.8365, 0.5535, 0.7909], ["O", 0.6644, 0.8432, 0.9636], ["O", 0.6482, 0.4388, 0.9158], ["O", 0.8168, 0.6588, 0.9642], ["O", 0.0234, 0.0035, 0.6396], ["Ta", 0.3508, 0.8485, 0.6671], ["O", 0.104, 0.7225, 0.7652], ["O", 0.1981, 0.6717, 0.6858], ["O", 0.5131, 0.5159, 0.9652], ["Ta", 0.4905, 0.2473, 0.9335], ["O", 0.1819, 0.3557, 0.6391], ["O", 0.5029, 0.845, 0.689], ["Ta", 0.6593, 0.9917, 0.9399], ["O", 0.4821, 0.9777, 0.6378], ["O", 0.1588, 0.2269, 0.8554], ["Sr", 0.0896, 0.9434, 0.9237], ["O", 0.2816, 0.2791, 0.7534], ["O", 0.007, 0.5771, 0.9057], ["Ta", 0.6803, 0.6091, 0.7707], ["O", 0.3155, 0.6673, 0.6386], ["O", 0.7185, 0.1992, 0.6956], ["O", 0.9191, 0.5912, 0.8539], ["O", 0.14, 0.7393, 0.8228], ["O", 0.0018, 0.4154, 0.8048], ["O", 0.3192, 0.6467, 0.9635], ["Ta", 0.9928, 0.517, 0.7732], ["O", 0.7428, 0.791, 0.7894], ["O", 0.6702, 0.3276, 0.6384], ["O", 0.1511, 0.5326, 0.8569]]}, "definitions": "The barrier for holes is the channel's valence edge less the insulator's, and that for electrons is the insulator's conduction edge less the channel's. By our own rule, the glass's valence edge passes over one filled level for every 20 anions, which in oxides usually puts it 0.2 to 0.7 eV under the highest, and with nitrogen can put it further. Its conduction edge passes over up to as many empty levels that are spread over fewer than ten atoms.", "run_times": ["r²SCAN and HSE06 on the channel's crystal (8 atoms): 8 s on 16 vCPUs (Intel Xeon).", "melt, quench and vibrations of the glass with PET-MAD, 6 runs (97 atoms): 2,061 to 2,220 s each on 4 vCPUs (AMD EPYC).", "r²SCAN relaxation of the glass in the DFT code, 6 runs (97 atoms): 237 to 556 s each on 16 vCPUs (AMD EPYC, Intel Xeon).", "levels of the glass in the DFT code, once with HSE06 and twice with dielectric-dependent PBE0, 6 runs (97 atoms): 220 to 418 s each on 16 vCPUs (AMD EPYC, Intel Xeon).", "melt and quench of the insulator on the channel with PET-MAD, 10 runs (277 atoms): 1,238 to 3,341 s each on 16 vCPUs (AMD EPYC).", "r²SCAN relaxation of the stack in the DFT code, 10 runs (373 atoms): 263 to 533 s each on 16 vCPUs (AMD EPYC, Intel Xeon)."]}